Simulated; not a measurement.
{"material": "amorphous SiO₂/largely crystalline HfO₂ with an oxide layer of 50% Ba and 50% Po", "family": "dipole layers between amorphous silica and largely crystalline hafnia", "design": {"dopant": "Ba", "codopant": "Po", "share": 50}, "added_cations_1e14_per_cm2": {"Ba": 3.63, "Po": 3.63}, "method": "Learned potentials made this structure. NEP89 quenched the two films, and PET-MAD relaxed them, and then, with every mass set to 25 u, melted the middle of the stack at 5000 K, held it at 3200 K for 4.5 ps, cooled it to 1400 K in 9 ps and then to 100 K, and relaxed it. r²SCAN at 500 eV (PAW, Γ point, dipole correction) then relaxed it for up to 12 steps, towards 0.12 eV/Å. Atoms tagged 0 stayed where the potentials put them, and those tagged 2 moved as one body. The undoped stacks' and crystalline oxides' values were calculated beforehand in the DFT code, with the same PAW files. A threshold shift is the vacuum step of a blank, which is the same stack with a layer of HfO₂, less this stack's.", "check_against_measurements": "This method missed its check: for six elements, differences between mean shifts were 0.32 V off, where 0.25 was allowed and predicting no change gives 0.44. That supports a large change's direction, and not its size. The other quantities are unchecked. No measured shift was compared for Ba. No measured shift was compared for Po.", "limits": "There is no silicon channel, gate metal or fixed charge, and the layer was put at the interface by hand. The potentials have no explicit long-range electrostatics. PET-MAD's energies favour large dipoles more than r²SCAN's do, so it probably exaggerates differences between layers. The slab's free faces can set its gap. The melt's height is fixed by an assumed volume for each oxide, which the added thickness mostly repeats.", "note": "This is one small glass. Its step scatters from glass to glass by 0.6 to 1.2 V, depending on the layer, so only the mean of many is a prediction. A state's shares are as the DFT code divides it among the atoms, and another division would give other shares.", "zero_of_the_shifts": "The blank only adds HfO₂ to HfO₂, which should shift nothing, yet its vacuum step lies 0.26 ± 0.05 V from that of the stack with no layer, for an unknown cause. So the zero of these shifts is unsure by about that much, and those from the blank were mostly more negative than the measured ones.", "threshold_shift_of_all_cells_V": {"mean": -1.152, "standard_error": 0.073, "cells": 127, "mean_from_the_stack_with_no_layer": -0.888}, "r2SCAN": {"vacuum_step_hafnia_less_silica_eV": -0.355, "slab_gap_eV": 1.662, "highest_filled_state_shares": {"O": 0.95, "Si": 0.0, "Hf": 0.05, "Ba": 0.0, "Po": 0.0}, "lowest_empty_state_shares": {"O": 0.47, "Si": 0.03, "Hf": 0.01, "Ba": 0.0, "Po": 0.48}, "threshold_shift_V": -1.34, "largest_force_left_eV_per_angstrom": 0.89, "dopants": {"Ba": {"effective_coordination_number": 5.41, "oxygen_bond_angstrom": 2.713, "share_of_its_oxygens_on_Si": 0.3, "share_of_its_oxygens_on_Hf": 0.74}, "Po": {"effective_coordination_number": 3.4, "oxygen_bond_angstrom": 2.066, "share_of_its_oxygens_on_Si": 0.43, "share_of_its_oxygens_on_Hf": 0.5}}, "Si_O_Si_bridges": 42, "oxygens_on_one_Si": 12, "O_O_bonds": 0}, "structure_from_the_learned_potentials": {"cell_angstrom": [10.5, 10.5, 30.0], "elements": "O O O O O Si Si O O O O O O O Si O O Si O O O Si Si Si Si O O Si O O O Si O Si O O O O O O O Si O O O Si O Si O O Si Si O O Si O Si O O Si Si O O O Si O Si O O Si O Si O O O O Hf Hf O Hf Hf O O O O O O O O Hf O O Hf Hf O Hf O Hf Hf O O O Hf O Hf Hf O Hf O Hf O O O O Hf O Hf Hf O Hf O Hf O Hf O O O O O O O O O O O O O O O Hf Hf Hf O O O O Ba Ba O O O O O Ba Po Ba O O O Po Po O O Po", "tags": "00010000110000011110000101110100111110010010011010111110110100111001111021121221221111122221212221111121122211212212122211121112221211222121211211111111111111111111", "positions_angstrom": [[8.595, 2.858, 5.333], [7.49, 2.323, 7.643], [4.572, 2.184, 7.927], [1.893, 6.58, 12.069], [8.938, 7.068, 8.584], [7.246, 3.088, 6.234], [4.482, 1.883, 6.338], [7.182, 4.684, 6.516], [8.066, 3.274, 11.766], [4.765, 10.482, 9.589], [0.291, 10.341, 7.997], [3.583, 8.041, 5.881], [9.866, 8.601, 6.291], [5.073, 6.066, 6.445], [10.054, 2.414, 5.935], [8.986, 3.792, 9.432], [3.616, 4.09, 12.778], [4.848, 1.609, 9.432], [3.692, 2.234, 10.384], [5.875, 2.416, 5.654], [7.478, 7.368, 6.482], [3.532, 6.531, 6.485], [8.811, 2.454, 8.565], [3.303, 7.431, 11.825], [6.568, 6.095, 7.019], [8.051, 5.746, 10.766], [3.742, 0.65, 12.389], [2.662, 1.332, 11.34], [2.935, 6.519, 8.005], [3.291, 4.808, 10.105], [10.207, 0.818, 5.597], [3.209, 9.513, 6.468], [4.526, 6.352, 11.696], [9.637, 8.908, 11.811], [2.246, 0.098, 10.319], [1.463, 2.075, 12.003], [8.983, 1.147, 9.475], [2.65, 5.409, 5.671], [6.499, 6.269, 8.64], [6.311, 2.013, 10.042], [4.184, 0.282, 6.093], [2.167, 3.931, 6.212], [1.011, 5.946, 9.656], [8.343, 9.506, 8.11], [10.048, 2.59, 7.545], [7.644, 6.834, 9.639], [5.717, 4.223, 11.17], [9.527, 10.202, 9.007], [10.3, 4.794, 11.644], [0.786, 3.398, 5.509], [4.222, 4.751, 11.438], [4.951, 1.024, 13.36], [9.954, 9.482, 10.358], [3.319, 8.236, 10.415], [0.563, 6.192, 11.19], [2.064, 4.099, 7.846], [3.348, 9.646, 9.618], [5.815, 10.193, 13.754], [1.741, 9.798, 5.873], [8.879, 4.378, 10.914], [8.673, 8.107, 7.315], [3.147, 9.31, 8.071], [10.005, 7.338, 11.614], [3.694, 8.302, 13.08], [8.194, 2.602, 15.584], [3.262, 2.797, 5.807], [2.335, 5.307, 8.917], [7.063, 8.097, 10.427], [7.588, 4.029, 15.062], [6.53, 2.86, 11.409], [3.3, 8.182, 16.442], [0.245, 10.005, 6.407], [4.024, 2.75, 24.601], [3.124, 4.746, 15.464], [1.341, 5.184, 18.252], [1.582, 2.75, 24.661], [9.14, 1.033, 20.492], [2.732, 4.499, 24.236], [9.232, 7.999, 22.647], [1.22, 9.907, 19.394], [0.143, 6.248, 23.137], [9.273, 9.754, 24.597], [2.355, 0.696, 20.291], [10.485, 6.396, 20.95], [5.428, 8.141, 18.853], [2.555, 8.372, 19.549], [1.89, 2.638, 16.713], [9.272, 2.754, 24.599], [6.831, 2.751, 24.654], [2.731, 0.999, 24.235], [6.512, 1.002, 22.836], [2.876, 6.084, 20.772], [7.978, 4.501, 24.228], [4.332, 4.602, 20.414], [1.582, 9.748, 24.66], [0.145, 2.751, 23.131], [9.234, 1.007, 22.643], [6.134, 2.6, 18.328], [4.209, 1.085, 20.456], [4.954, 9.762, 21.026], [9.888, 6.198, 15.028], [5.206, 0.897, 18.694], [2.731, 7.998, 24.237], [10.294, 2.568, 21.036], [0.466, 1.276, 16.888], [5.393, 6.252, 23.127], [6.508, 4.502, 22.837], [7.978, 8.0, 24.229], [8.071, 9.732, 20.153], [8.853, 10.096, 14.339], [3.984, 1.002, 22.649], [8.137, 9.289, 12.418], [6.832, 6.252, 24.652], [4.025, 9.754, 24.606], [9.123, 8.087, 20.485], [3.983, 8.005, 22.65], [1.41, 6.626, 19.553], [7.981, 1.002, 24.226], [1.26, 1.0, 22.845], [0.147, 9.749, 23.13], [9.728, 2.724, 16.118], [6.179, 6.327, 18.549], [4.952, 3.534, 16.836], [5.394, 2.751, 23.128], [10.225, 0.772, 18.702], [5.449, 6.305, 20.951], [7.754, 2.066, 19.526], [1.258, 4.502, 22.85], [1.584, 6.249, 24.667], [4.027, 6.252, 24.603], [7.895, 6.857, 19.544], [6.832, 9.752, 24.655], [1.956, 10.452, 17.598], [10.486, 9.803, 21.045], [9.229, 4.507, 22.644], [3.98, 4.505, 22.647], [9.273, 6.25, 24.608], [4.17, 5.669, 18.55], [1.26, 7.995, 22.848], [4.269, 7.926, 20.48], [5.393, 9.752, 23.131], [2.933, 4.152, 17.514], [6.296, 4.404, 19.272], [6.509, 8.002, 22.838], [0.02, 8.156, 18.989], [5.993, 2.067, 12.678], [7.216, 9.741, 17.798], [1.119, 3.494, 13.954], [8.217, 1.459, 14.417], [5.17, 2.77, 21.072], [7.267, 1.988, 16.794], [4.432, 1.904, 14.661], [7.948, 8.544, 15.2], [8.958, 4.422, 19.988], [3.61, 10.109, 16.373], [1.472, 7.96, 14.729], [10.416, 9.511, 13.091], [10.094, 10.34, 15.82], [7.088, 6.374, 16.806], [4.86, 3.944, 14.774], [6.113, 8.509, 12.384], [2.316, 10.476, 14.964], [3.598, 3.139, 19.168], [7.943, 6.355, 14.959]]}, "structure_after_r2SCAN": {"cell_angstrom": [10.5, 10.5, 30.0], "elements": "O O O O O Si Si O O O O O O O Si O O Si O O O Si Si Si Si O O Si O O O Si O Si O O O O O O O Si O O O Si O Si O O Si Si O O Si O Si O O Si Si O O O Si O Si O O Si O Si O O O O Hf Hf O Hf Hf O O O O O O O O Hf O O Hf Hf O Hf O Hf Hf O O O Hf O Hf Hf O Hf O Hf O O O O Hf O Hf Hf O Hf O Hf O Hf O O O O O O O O O O O O O O O Hf Hf Hf O O O O Ba Ba O O O O O Ba Po Ba O O O Po Po O O Po", "tags": "00010000110000011110000101110100111110010010011010111110110100111001111021121221221111122221212221111121122211212212122211121112221211222121211211111111111111111111", "positions_angstrom": [[8.595, 2.858, 5.333], [7.49, 2.323, 7.643], [4.572, 2.184, 7.927], [2.038, 6.642, 12.069], [8.938, 7.068, 8.584], [7.246, 3.088, 6.234], [4.482, 1.883, 6.338], [7.182, 4.684, 6.516], [8.087, 3.318, 11.768], [4.824, 10.442, 9.563], [0.291, 10.341, 7.997], [3.583, 8.041, 5.881], [9.866, 8.601, 6.291], [5.073, 6.066, 6.445], [10.054, 2.414, 5.935], [8.972, 3.803, 9.434], [3.727, 3.979, 12.797], [4.895, 1.567, 9.406], [3.744, 2.166, 10.381], [5.875, 2.416, 5.654], [7.478, 7.368, 6.482], [3.532, 6.531, 6.485], [8.811, 2.454, 8.565], [3.498, 7.382, 11.742], [6.568, 6.095, 7.019], [8.104, 5.789, 10.793], [3.738, 0.64, 12.445], [2.699, 1.278, 11.315], [2.935, 6.519, 8.005], [3.273, 4.784, 10.121], [10.207, 0.818, 5.597], [3.209, 9.513, 6.468], [4.63, 6.226, 11.708], [9.819, 8.909, 11.796], [2.322, -0.012, 10.366], [1.482, 2.022, 11.934], [8.99, 1.148, 9.481], [2.65, 5.409, 5.671], [6.499, 6.269, 8.64], [6.37, 1.934, 10.027], [4.184, 0.282, 6.093], [2.167, 3.931, 6.212], [1.039, 5.964, 9.673], [8.343, 9.506, 8.11], [10.048, 2.59, 7.545], [7.628, 6.842, 9.65], [5.733, 4.159, 11.028], [9.527, 10.202, 9.007], [10.362, 4.802, 11.652], [0.786, 3.398, 5.509], [4.244, 4.645, 11.439], [5.109, 0.88, 13.2], [10.051, 9.482, 10.33], [3.454, 8.14, 10.322], [0.685, 6.186, 11.231], [2.064, 4.099, 7.846], [3.424, 9.588, 9.605], [6.101, 10.103, 13.256], [1.741, 9.798, 5.873], [8.936, 4.409, 10.916], [8.673, 8.107, 7.315], [3.147, 9.31, 8.071], [10.135, 7.336, 11.62], [4.089, 8.33, 12.882], [8.525, 2.259, 15.704], [3.262, 2.797, 5.807], [2.335, 5.307, 8.917], [6.916, 8.044, 10.482], [7.906, 3.727, 15.339], [6.58, 2.846, 11.351], [4.136, 8.902, 15.738], [0.245, 10.005, 6.407], [4.57, 2.347, 24.751], [3.437, 4.176, 15.71], [1.753, 4.776, 18.445], [2.128, 2.346, 24.812], [9.724, 0.614, 20.656], [3.278, 4.095, 24.386], [9.778, 7.595, 22.797], [1.668, 9.453, 19.403], [0.689, 5.845, 23.287], [9.818, 9.35, 24.748], [2.886, 0.245, 20.166], [10.981, 5.991, 21.133], [5.848, 7.729, 19.002], [3.027, 7.936, 19.648], [2.202, 2.097, 17.318], [9.818, 2.35, 24.75], [7.376, 2.347, 24.804], [3.277, 0.595, 24.385], [7.058, 0.598, 22.986], [3.397, 5.681, 20.918], [8.524, 4.097, 24.379], [4.853, 4.198, 20.608], [2.128, 9.344, 24.81], [0.691, 2.347, 23.281], [9.78, 0.604, 22.794], [6.71, 2.175, 18.622], [4.687, 0.67, 20.628], [5.448, 9.363, 21.172], [10.136, 6.198, 15.16], [5.709, 0.492, 18.867], [3.277, 7.594, 24.387], [10.852, 2.159, 21.154], [0.712, 0.798, 16.861], [5.939, 5.848, 23.277], [7.053, 4.098, 22.988], [8.524, 7.596, 24.379], [8.576, 9.333, 20.345], [8.897, 9.834, 14.333], [4.53, 0.598, 22.8], [8.297, 9.214, 12.308], [7.377, 5.848, 24.803], [4.57, 9.35, 24.757], [9.627, 7.698, 20.662], [4.529, 7.601, 22.8], [1.887, 6.213, 19.748], [8.527, 0.598, 24.377], [1.806, 0.596, 22.996], [0.693, 9.345, 23.281], [10.14, 2.289, 15.943], [6.672, 5.968, 18.753], [5.338, 2.932, 16.993], [5.94, 2.347, 23.278], [10.633, 0.302, 18.769], [5.958, 5.926, 21.054], [8.289, 1.66, 19.743], [1.804, 4.098, 23.0], [2.13, 5.845, 24.818], [4.573, 5.848, 24.754], [8.393, 6.481, 19.692], [7.378, 9.348, 24.805], [2.119, 9.715, 17.433], [11.039, 9.394, 21.152], [9.775, 4.103, 22.795], [4.526, 4.101, 22.797], [9.818, 5.846, 24.759], [4.659, 5.187, 18.643], [1.806, 7.592, 22.998], [4.716, 7.546, 20.653], [5.939, 9.348, 23.282], [3.311, 3.703, 17.836], [6.819, 4.024, 19.393], [7.055, 7.598, 22.988], [0.481, 7.696, 19.134], [6.018, 2.097, 12.652], [7.669, 9.315, 18.018], [1.415, 3.264, 13.988], [8.247, 1.179, 14.511], [5.748, 2.356, 21.185], [7.821, 1.644, 17.039], [4.785, 1.467, 14.714], [7.737, 8.174, 14.647], [9.454, 4.032, 20.231], [3.726, 10.61, 16.504], [1.786, 8.225, 14.888], [10.556, 9.47, 13.134], [9.966, 9.773, 15.965], [7.522, 6.259, 16.932], [5.207, 3.519, 15.081], [6.377, 8.224, 12.56], [2.07, 10.955, 15.298], [4.033, 2.734, 19.45], [8.211, 5.976, 15.073]]}, "run_times": ["melt and quench of 2 cells with the learned potential PET-MAD, 64 runs (164 atoms): 2,503 to 6,316 s each on 4 vCPUs (AMD EPYC, Intel Xeon).", "r²SCAN relaxation, 127 runs (164 atoms): 469 to 2,619 s each on 16 vCPUs (AMD EPYC, Intel Xeon).", "HSE06 single point, 4 runs (164 atoms): 750 to 1,124 s each on 16 vCPUs (AMD EPYC, Intel Xeon)."]}